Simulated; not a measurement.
{"formula": "ZrTi7N8", "space_group": "Fm-3m", "property": "core-level shift in X-ray photoemission", "of": {"line": "Ti 2p", "reference": "titanium, in space group 194"}, "method": {"name": "r²SCAN without spin–orbit coupling, with a core electron lifted to the Fermi level on one atom in a supercell of 64 atoms, and the valence electrons relaxed (ΔSCF). Our own script subtracts the reference crystal's result", "program": "VASP 6.6.1", "known_error": "In our tests on 43 lines of metals it missed the measured shifts by 0.3 eV on average, and Pd's and Pt's in intermetallics were about 0.6 too high."}, "notes": ["The sites of Ti are numbered as the structure lists them, and a value without a site is the mean over its atoms.", "A positive shift is a higher binding energy than the reference's. The initial-state part is from the level's depth in the ground state, and the screening part is positive where the hole is screened less well than in the reference. Satellites, vibrations and surfaces are left out.", "The level's depth is from the crystal's own cell, and the screening part from two runs of the supercell with the same settings, with the hole and without. There the hole's atom is a species of its own, and the others may have softer PAW files.", "The reference was calculated at its measured structure."], "values": {"binding_energy_from_the_fermi_level_eV": 454.79, "binding_energy_shift_eV": 0.99, "initial_state_part_eV": 1.12, "screening_part_eV": -0.13, "binding_energy_from_the_fermi_level_by_site_eV": {"Ti1": 454.81, "Ti2": 454.78}, "binding_energy_shift_by_site_eV": {"Ti1": 1.01, "Ti2": 0.98}, "initial_state_part_by_site_eV": {"Ti1": 1.02, "Ti2": 1.13}, "screening_part_by_site_eV": {"Ti1": -0.01, "Ti2": -0.15}, "counted_from": "the Fermi level", "reference_counted_from": "the Fermi level"}, "structure": {"cell": {"a": 8.569}, "sites": [["Zr", "4a", 0, 0, 0], ["Ti", "4b", 0.5, 0.5, 0.5], ["Ti", "24d", 0, 0.25, 0.25], ["N", "8c", 0.25, 0.25, 0.25], ["N", "24e", 0.2561, 0, 0]], "relaxed_in": "r²SCAN", "starting_structure": "an ordered model of a disordered alloy, made by putting other elements into a structure from the Materials Project or the Crystallography Open Database and relaxing it with the learned potential PET-OMat"}, "ground_state": {"method": "r²SCAN", "program": "our DFT code", "energy_above_hull_meV_per_atom": 33, "magnetic_order": "none"}, "run_times": {"this_property": ["VASP, r²SCAN ground state with its core levels, 2 runs: 37 s (2 atoms, 6,776 k-points) and 2.2 min (16 atoms, 8×8×8 k-mesh) on 16 vCPUs (AMD EPYC).", "VASP, r²SCAN ΔSCF core-level binding energy from a ground state and a core-hole run, 3 runs: from 8.3 min (36 atoms, 4×4×4 k-mesh) to 18 min (64 atoms, 54 k-points) on 16 vCPUs (AMD EPYC), summing to 40 min.", "Together these used 11 vCPU-hours.", "Its runs, timed or not, include those on its reference."]}}